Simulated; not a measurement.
{"formula": "La2FeGeO6", "space_group": "P-1", "property": "band gap and magnetic moments under pressure", "method": {"name": "r²SCAN+U (U = 2.5 eV on Fe), from cells of slightly less and more volume with the shape and atoms relaxed, at 0 K", "program": "dft", "known_error": "In our tests of r²SCAN on nine mostly stiff crystals without moments, the gap's dE/d ln V was on average 1.0 eV from the measured one and its dE/dP 7 meV per GPa, though a soft crystal's error per GPa can be many times that, and those tests say nothing of a magnet's slopes."}, "notes": ["The remaining notes are on the crystal's structure and ground state.", "In our tests on oxides, the gap in r²SCAN with a U missed measured ones by 0.5 eV on average, and was about as often too wide as too narrow.", "r²SCAN+U can choose the wrong magnetic order, or give one to a crystal that really has none.", "With a U, an order of the d orbitals can distort a crystal far more than it really does."], "caution": "Some of these results are doubtful; see the notes after them.", "structure": {"cell": {"a": 5.465, "b": 5.482, "c": 5.528, "alpha": 61.04, "beta": 61.32, "gamma": 62.14}, "sites": [["La", "2i", 0.2471, 0.254, 0.2508], ["Fe", "1a", 0, 0, 0], ["Ge", "1h", 0.5, 0.5, 0.5], ["O", "2i", 0.1965, 0.3205, 0.7311], ["O", "2i", 0.2572, 0.8053, 0.6619], ["O", "2i", 0.3405, 0.7145, 0.1913]], "relaxed_in": "r²SCAN+U (U = 2.5 eV on Fe)", "starting_structure": "a calculated one from the Alexandria database"}, "values": {"gap_slope_with_pressure_meV_per_GPa": null, "gap_slope_with_log_volume_eV": null, "least_direct_gap_slope_with_log_volume_eV": 4.04, "log_moment_slope_with_log_volume": 0.01, "hydrostatic_bulk_modulus_GPa": 163}, "ground_state": {"method": "r²SCAN+U", "program": "dft", "energy_above_hull_meV_per_atom": 8, "band_gap_eV": 2.88, "magnetic_order": "antiferromagnetic"}, "notes_on_the_results": {"notes": ["With 2% less and more volume (steps of 0.02 in ln V), and the shape and atoms relaxed, in the same magnetic order, the pressure changes by +3.44 and −3.09 GPa, which is a bulk modulus of 163 GPa. Each 1% of volume changes a by 0.36%, b by 0.39% and c by 0.43%, and the angles too.", "The r²SCAN+U gap changes by −25 meV when squeezed and by −57 meV when stretched. Those make no single slope, as the bottom of the conduction bands moves to another k-point when squeezed. The squeezed side alone gives a dE/d ln V of 1.27 eV and the stretched side −2.86, and neither counts as a result.", "The least direct gap changes by −77 meV when squeezed and by +85 meV when stretched, so its dE/d ln V is 4.04 eV and its dE/dP is −24.8 meV per GPa.", "The integral of the spin density's size, which is 0.40 μB per atom, changes by −0.01% when squeezed and by +0.04% when stretched, so d ln m/d ln V is 0.01.", "The remaining notes are on the crystal's structure and ground state.", "The crystal's relaxation began in space group R-3 with 10 atoms in the primitive cell, and didn't keep that symmetry.", "The lowest calculated mixture of competing phases rests on the fitted energy of Fe, with which that metal's compounds are usually off by 0.1 eV for each of its atoms, and seldom by over 0.3. Alloys and other metal-rich compounds of Fe are left out in r²SCAN+U, and one of them might lower the mixture."]}, "run_times": {"this_property": ["r²SCAN+U relaxation in a fixed cell, 11 runs (20 atoms, 168 k-points, spin-polarised): from 66 s (2 steps) to 3.2 min (6 steps) on 16 vCPUs (AMD EPYC), summing to 27 min.", "r²SCAN+U single point with band energies, 3 runs (20 atoms, 168 k-points, spin-polarised): from 27 s (bands at 65 k-points) to 41 s (bands at 83 k-points) on 16 vCPUs (AMD EPYC), summing to 1.7 min.", "Together these used 7.6 vCPU-hours."]}}